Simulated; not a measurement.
{"material": "amorphous SiO₂/largely crystalline HfO₂ with an oxide layer of 50% Dy and 50% Li", "family": "dipole layers between amorphous silica and largely crystalline hafnia", "design": {"dopant": "Li", "codopant": "Dy", "share": 50}, "added_cations_1e14_per_cm2": {"Dy": 3.63, "Li": 3.63}, "method": "Learned potentials made this structure. NEP89 quenched the two films, and PET-MAD relaxed them, and then, with every mass set to 25 u, melted the middle of the stack at 5000 K, held it at 3200 K for 4.5 ps, cooled it to 1400 K in 9 ps and then to 100 K, and relaxed it. r²SCAN in our DFT code at 500 eV (PAW, Γ point, dipole correction) then relaxed it for up to 12 steps, towards 0.12 eV/Å. Atoms tagged 0 stayed where the potentials put them, and those tagged 2 moved as one body. The undoped stacks' and crystalline oxides' values were calculated beforehand in our DFT code, with the same PAW files. A threshold shift is the vacuum step of a blank, which is the same stack with a layer of HfO₂, less this stack's. The learned potential is poor for open 4f shells, so it melted Y in place of Dy, and only the DFT relaxation tells the two apart. There Dy is trivalent, with its 4f electrons held in the core, so their levels are left out of the gap.", "check_against_measurements": "This method missed its check: for six elements, differences between mean shifts were 0.32 V off, where 0.25 was allowed and predicting no change gives 0.44. That supports a large change's direction, and not its size. The other quantities are unchecked. Measured with Dy alone, in other stacks: about −0.25 V from a 1 nm cap, of which an unknown share reached the interface (Van Elshocht et al., Journal of Vacuum Science and Technology B 27, 209, 2009). No measured shift was compared for Li.", "limits": "There is no silicon channel, gate metal or fixed charge, and the layer was put at the interface by hand. The potentials have no explicit long-range electrostatics. PET-MAD's energies favour large dipoles more than r²SCAN's do, so it probably exaggerates differences between layers. The slab's free faces can set its gap. The melt's height is fixed by an assumed volume for each oxide, which the added thickness mostly repeats.", "note": "This is one small glass. Its step scatters from glass to glass by 0.6 to 1.2 V, depending on the layer, so only the mean of many is a prediction. A state's shares are as our DFT code divides it among the atoms, and another division would give other shares.", "caution": "Some of these results are doubtful; see the notes after them.", "zero_of_the_shifts": "The blank only adds HfO₂ to HfO₂, which should shift nothing, yet its vacuum step lies 0.26 ± 0.05 V from that of the stack with no layer, for an unknown cause. So the zero of these shifts is unsure by about that much, and those from the blank were mostly more negative than the measured ones.", "threshold_shift_of_all_cells_V": {"mean": -0.614, "standard_error": 0.071, "cells": 128, "mean_from_the_stack_with_no_layer": -0.349}, "r2SCAN": {"vacuum_step_hafnia_less_silica_eV": -2.014, "slab_gap_eV": 3.608, "highest_filled_state_shares": {"O": 0.95, "Si": 0.05, "Hf": 0.0, "Dy": 0.0, "Li": 0.0}, "lowest_empty_state_shares": {"O": 0.39, "Si": 0.0, "Hf": 0.61, "Dy": 0.0, "Li": 0.0}, "threshold_shift_V": 0.513, "largest_force_left_eV_per_angstrom": 1.452, "dopants": {"Dy": {"effective_coordination_number": 5.55, "oxygen_bond_angstrom": 2.279, "share_of_its_oxygens_on_Si": 0.75, "share_of_its_oxygens_on_Hf": 0.5}, "Li": {"effective_coordination_number": 3.32, "oxygen_bond_angstrom": 1.923, "share_of_its_oxygens_on_Si": 0.8, "share_of_its_oxygens_on_Hf": 0.27}}, "Si_O_Si_bridges": 40, "oxygens_on_one_Si": 17, "O_O_bonds": 0}, "structure_from_the_learned_potentials": {"cell_angstrom": [10.5, 10.5, 28.0], "elements": "O Si O O O O Si O O O Si O O O Si O O Si O Si O Si O O O Si O Si Si O Si Si O O O O Si O O O O O Si O O O O O Si Si Si Si O O O O O O O O Si O O Si Si Si O O Si O Si O O Hf O Hf Hf Hf Hf O Hf O Hf Hf O O Hf O Hf O Hf O Hf O O Hf O O O Hf O Hf O O O O O O O O O O Hf O O O O O O O O O O O Hf Hf Hf O Hf O O Hf O O O O Hf O Hf O Hf O O O O Dy O O Li Li O O Li O Dy Li O Dy Dy O", "tags": "0101000010011010010001010111010000100011110111101101010110111110100100111122112212211212121122221111122122211221212221111222122111121211122221211111111111111111", "positions_angstrom": [[2.121, 7.28, 5.252], [6.527, 9.145, 9.846], [10.264, 1.556, 7.988], [2.654, 7.127, 16.616], [2.691, 8.242, 7.742], [8.355, 8.876, 6.807], [4.831, 10.38, 6.136], [0.05, 10.174, 6.027], [4.133, 2.33, 13.495], [6.27, 8.581, 8.375], [0.687, 0.964, 6.764], [3.249, 7.416, 11.714], [1.264, 2.519, 10.073], [10.127, 7.461, 5.624], [1.352, 0.528, 13.812], [0.096, 8.623, 8.039], [5.405, 4.219, 6.402], [5.449, 5.068, 10.273], [1.073, 3.748, 7.592], [0.381, 2.865, 8.747], [3.674, 9.359, 5.558], [5.475, 2.855, 12.727], [3.021, 3.514, 5.729], [7.747, 8.307, 10.516], [0.8, 4.905, 5.269], [6.378, 9.634, 15.71], [7.29, 5.684, 15.131], [6.249, 4.456, 15.217], [0.868, 6.426, 5.836], [8.397, 7.787, 13.139], [1.425, 3.586, 6.017], [3.498, 0.993, 8.359], [4.831, 1.484, 5.662], [4.603, 10.494, 7.729], [6.871, 0.238, 9.984], [6.742, 6.724, 6.645], [9.913, 8.779, 6.577], [4.023, 2.496, 7.961], [9.254, 4.63, 11.786], [9.665, 3.758, 9.399], [8.372, 10.252, 12.053], [5.71, 6.396, 11.292], [6.857, 8.356, 6.889], [3.677, 5.217, 10.304], [1.486, 5.433, 11.805], [8.234, 2.31, 11.014], [5.141, 8.964, 10.714], [1.055, 6.288, 7.455], [2.55, 6.178, 10.866], [4.86, 7.688, 11.733], [1.317, 7.613, 8.345], [8.741, 8.628, 11.771], [0.813, 2.128, 5.614], [10.213, 8.028, 11.587], [2.126, 0.716, 7.506], [6.721, 3.895, 16.711], [7.119, 4.587, 10.054], [6.137, 9.443, 5.893], [6.199, 1.357, 12.324], [1.628, 7.12, 9.836], [1.745, 1.065, 10.737], [6.397, 3.529, 13.908], [7.02, 8.294, 15.265], [5.452, 5.758, 7.016], [7.5, 0.931, 11.323], [3.242, 7.932, 6.224], [4.287, 6.706, 6.409], [3.264, 0.922, 9.988], [4.372, 2.923, 6.418], [5.309, 5.519, 8.622], [8.474, 3.897, 10.569], [1.559, 1.529, 15.167], [5.887, 1.508, 17.754], [7.928, 5.903, 17.143], [2.595, 3.437, 20.726], [4.345, 4.851, 21.212], [4.029, 5.815, 17.231], [9.678, 3.402, 18.547], [4.344, 10.098, 21.226], [6.099, 5.963, 20.932], [5.959, 8.053, 18.758], [9.594, 3.434, 20.73], [0.844, 4.849, 21.212], [2.406, 8.438, 18.551], [2.373, 4.528, 16.969], [2.594, 0.711, 20.93], [9.6, 8.462, 18.563], [4.344, 8.725, 22.697], [0.884, 0.747, 17.219], [7.841, 3.476, 22.685], [4.282, 0.322, 17.304], [4.633, 4.801, 15.461], [9.596, 2.183, 22.314], [2.594, 8.685, 20.742], [4.341, 3.479, 22.683], [0.846, 10.097, 21.226], [3.033, 1.872, 17.414], [5.931, 6.471, 17.397], [0.839, 4.56, 19.156], [0.708, 6.152, 16.309], [0.864, 2.072, 18.738], [7.847, 4.849, 21.216], [0.844, 6.283, 22.743], [8.003, 9.907, 19.079], [4.345, 1.04, 22.742], [6.092, 3.439, 20.728], [6.092, 8.686, 20.742], [4.064, 7.198, 18.844], [7.837, 4.69, 18.985], [0.845, 1.039, 22.744], [0.848, 3.478, 22.683], [9.758, 9.897, 17.07], [2.595, 7.43, 22.321], [4.373, 4.317, 18.833], [7.85, 6.283, 22.746], [9.594, 0.706, 20.934], [6.097, 0.712, 20.932], [0.777, 7.292, 18.404], [9.691, 4.795, 17.057], [7.989, 2.214, 18.968], [0.864, 9.855, 19.053], [9.596, 5.961, 20.928], [9.593, 8.683, 20.741], [4.345, 6.284, 22.741], [6.306, 3.286, 18.609], [7.843, 10.097, 21.228], [6.095, 2.187, 22.313], [10.42, 10.395, 14.031], [2.413, 3.383, 18.658], [9.618, 1.915, 17.052], [2.519, 9.892, 13.837], [2.596, 2.188, 22.312], [4.214, 9.835, 19.062], [2.594, 5.963, 20.927], [9.333, 7.304, 16.721], [4.959, 10.346, 15.301], [8.037, 0.74, 17.578], [7.845, 1.038, 22.747], [9.596, 7.429, 22.321], [0.845, 8.724, 22.697], [6.097, 7.432, 22.323], [5.982, 9.416, 17.306], [7.84, 8.723, 22.699], [7.553, 0.248, 15.667], [5.278, 3.76, 11.437], [9.217, 8.893, 14.952], [0.487, 7.483, 14.808], [1.003, 4.917, 14.722], [6.757, 7.198, 13.855], [2.202, 8.483, 15.088], [5.218, 8.344, 13.157], [0.921, 10.3, 10.429], [0.528, 3.968, 11.198], [2.453, 9.793, 16.977], [2.606, 3.496, 14.879], [1.264, 8.68, 11.023], [1.746, 1.389, 12.4], [4.439, 10.431, 13.111], [10.282, 6.21, 12.928], [7.858, 7.338, 18.761]]}, "structure_after_r2SCAN": {"cell_angstrom": [10.5, 10.5, 28.0], "elements": "O Si O O O O Si O O O Si O O O Si O O Si O Si O Si O O O Si O Si Si O Si Si O O O O Si O O O O O Si O O O O O Si Si Si Si O O O O O O O O Si O O Si Si Si O O Si O Si O O Hf O Hf Hf Hf Hf O Hf O Hf Hf O O Hf O Hf O Hf O Hf O O Hf O O O Hf O Hf O O O O O O O O O O Hf O O O O O O O O O O O Hf Hf Hf O Hf O O Hf O O O O Hf O Hf O Hf O O O O Dy O O Li Li O O Li O Dy Li O Dy Dy O", "tags": "0101000010011010010001010111010000100011110111101101010110111110100100111122112212211212121122221111122122211221212221111222122111121211122221211111111111111111", "positions_angstrom": [[2.121, 7.28, 5.252], [6.602, 9.184, 9.795], [10.264, 1.556, 7.988], [2.664, 7.445, 16.274], [2.691, 8.242, 7.742], [8.355, 8.876, 6.807], [4.831, 10.38, 6.136], [0.05, 10.174, 6.027], [4.126, 2.344, 13.149], [6.27, 8.581, 8.375], [0.687, 0.964, 6.764], [3.279, 7.463, 11.607], [1.317, 2.59, 10.022], [10.127, 7.461, 5.624], [1.544, 0.921, 13.75], [0.096, 8.623, 8.039], [5.405, 4.219, 6.402], [5.516, 5.065, 10.216], [1.073, 3.748, 7.592], [0.381, 2.865, 8.747], [3.674, 9.359, 5.558], [5.519, 2.837, 12.506], [3.021, 3.514, 5.729], [7.862, 8.352, 10.366], [0.8, 4.905, 5.269], [6.427, 9.849, 15.272], [7.334, 5.838, 14.717], [6.218, 4.686, 14.832], [0.868, 6.426, 5.836], [8.47, 7.801, 12.919], [1.425, 3.586, 6.017], [3.498, 0.993, 8.359], [4.831, 1.484, 5.662], [4.603, 10.494, 7.729], [6.974, 0.264, 9.917], [6.742, 6.724, 6.645], [9.913, 8.779, 6.577], [4.023, 2.496, 7.961], [9.371, 4.61, 11.716], [9.646, 3.769, 9.285], [8.529, 10.285, 11.979], [5.747, 6.386, 11.276], [6.857, 8.356, 6.889], [3.734, 5.205, 10.316], [1.644, 5.37, 11.877], [8.333, 2.342, 10.956], [5.244, 9.001, 10.712], [1.055, 6.288, 7.455], [2.592, 6.153, 10.832], [4.893, 7.678, 11.681], [1.317, 7.613, 8.345], [8.866, 8.659, 11.596], [0.813, 2.128, 5.614], [10.351, 8.111, 11.458], [2.126, 0.716, 7.506], [6.592, 4.199, 16.361], [7.22, 4.692, 10.024], [6.137, 9.443, 5.893], [6.3, 1.35, 12.209], [1.629, 7.05, 9.818], [1.764, 1.183, 10.741], [6.384, 3.606, 13.65], [7.123, 8.488, 14.967], [5.452, 5.758, 7.016], [7.622, 0.96, 11.245], [3.242, 7.932, 6.224], [4.287, 6.706, 6.409], [3.289, 0.947, 10.015], [4.372, 2.923, 6.418], [5.309, 5.519, 8.622], [8.549, 3.939, 10.498], [1.914, 1.984, 14.966], [6.002, 1.718, 17.243], [7.894, 6.108, 16.766], [2.565, 3.67, 20.286], [4.315, 5.084, 20.772], [4.061, 6.131, 16.865], [9.682, 3.568, 18.088], [4.315, 10.332, 20.785], [6.069, 6.196, 20.492], [5.989, 8.347, 18.319], [9.564, 3.667, 20.29], [0.815, 5.082, 20.772], [2.408, 8.748, 18.115], [2.42, 4.842, 16.532], [2.564, 0.944, 20.489], [9.577, 8.649, 18.197], [4.314, 8.958, 22.257], [0.659, 0.879, 16.549], [7.811, 3.709, 22.245], [4.303, 0.601, 16.839], [4.624, 5.136, 14.969], [9.566, 2.416, 21.874], [2.564, 8.918, 20.302], [4.311, 3.712, 22.243], [0.816, 10.33, 20.785], [3.531, 2.325, 17.222], [5.931, 6.835, 16.899], [0.793, 4.782, 18.727], [0.709, 6.398, 16.037], [0.939, 2.342, 17.98], [7.817, 5.082, 20.775], [0.814, 6.516, 22.303], [7.911, 10.082, 18.697], [4.315, 1.273, 22.302], [6.062, 3.672, 20.288], [6.062, 8.92, 20.302], [4.088, 7.511, 18.436], [7.763, 4.89, 18.563], [0.816, 1.272, 22.304], [0.818, 3.711, 22.243], [9.591, 10.037, 16.714], [2.565, 7.663, 21.881], [4.381, 4.706, 18.482], [7.82, 6.516, 22.306], [9.565, 0.939, 20.494], [6.067, 0.945, 20.492], [0.788, 7.534, 18.03], [9.646, 4.998, 16.677], [7.973, 2.421, 18.562], [0.8, 10.077, 18.613], [9.566, 6.194, 20.488], [9.563, 8.916, 20.3], [4.315, 6.518, 22.301], [6.252, 3.465, 18.203], [7.814, 10.33, 20.787], [6.065, 2.42, 21.872], [10.749, 10.822, 14.581], [2.437, 3.655, 18.196], [9.478, 2.106, 16.578], [2.523, 10.172, 13.42], [2.566, 2.421, 21.871], [4.22, 10.107, 18.605], [2.564, 6.197, 20.487], [9.341, 7.485, 16.337], [4.987, 10.501, 14.851], [7.924, 0.928, 17.177], [7.815, 1.271, 22.307], [9.566, 7.663, 21.881], [0.815, 8.958, 22.257], [6.067, 7.665, 21.883], [6.057, 9.732, 16.882], [7.81, 8.956, 22.259], [7.594, 0.462, 15.172], [5.373, 3.65, 11.156], [9.254, 9.076, 14.637], [0.549, 7.732, 14.514], [0.871, 5.131, 14.467], [6.812, 7.32, 13.633], [2.218, 8.735, 14.761], [5.19, 8.349, 13.1], [0.981, 10.375, 10.578], [0.669, 3.786, 11.446], [2.447, 10.148, 16.548], [2.669, 3.968, 14.352], [1.468, 8.742, 11.074], [1.53, 1.792, 12.332], [4.501, 10.454, 12.699], [10.288, 6.257, 12.788], [7.845, 7.521, 18.378]]}, "notes_on_the_results": {"known_limit": "Where our DFT code holds a lanthanide's 4f shell in the core, it uses pslibrary's PAW files with an added f projector. That projector was set by agreement with VASP, so a repeat in VASP isn't wholly independent. "}, "run_times": ["melt and quench of 2 cells with the learned potential PET-MAD, 64 runs (160 atoms): 2,082 to 7,195 s each on 4 vCPUs (AMD EPYC, Intel Xeon).", "r²SCAN relaxation in our DFT code, 128 runs (160 atoms): 103 to 866 s each on 16 vCPUs (AMD EPYC, Intel Xeon).", "HSE06 single point in our DFT code, 4 runs (160 atoms): 633 to 886 s each on 16 vCPUs (AMD EPYC, Intel Xeon)."]}